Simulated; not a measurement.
{"formula": "Ti3Br7Cl", "space_group": "Cm", "property": "band gap", "method": {"name": "HSE06, without phonons or spin–orbit coupling", "program": "dft", "known_error": "In our tests on 44 magnetic insulators of 3d metals, HSE06 missed the measured gap, mostly an edge of absorption, by 0.7 eV on average, and was usually too wide."}, "notes": ["The least direct gap is taken within one spin.", "HSE06 can hold up moments and open a false gap in a compound that is really a metal, as many with one d electron or a mixed valence are.", "Coordinates of k are in the reciprocal axes of the conventional cell.", "The remaining notes are on the crystal's structure and ground state.", "r²SCAN+U+rVV10 can choose the wrong magnetic order, or give one to a crystal that really has none.", "With a U, an order of the d orbitals can distort a crystal far more than it really does."], "caution": "The crystal's structure or ground state is in some doubt; see the notes after the results.", "structure": {"cell": {"a": 12.793, "b": 7.57, "c": 6.132, "beta": 90.19}, "sites": [["Ti", "2a", 0, 0, 0], ["Ti", "4b", 0.2468, 0.2475, 0.9986], ["Br", "2a", 0.329, 0, 0.7604], ["Br", "2a", 0.6653, 0, 0.2327], ["Br", "2a", 0.8263, 0, 0.7476], ["Br", "4b", 0.0856, 0.2467, 0.7528], ["Br", "4b", 0.4097, 0.2517, 0.2409], ["Cl", "2a", 0.1708, 0, 0.2262]], "relaxed_in": "r²SCAN+U+rVV10 (U = 1.4 eV on Ti)", "starting_structure": "a calculated one from the Alexandria database"}, "values": {"band_gap_eV": 1.08, "gap_type": "indirect, but nearly direct", "valence_top_at": "zone-boundary point k = (1, 0, 0)", "conduction_bottom_at": "zone-boundary point k = (1, 0, −0.5)", "least_direct_gap_eV": 1.11, "least_direct_gap_at": "zone-boundary point k = (1, 0, 0)", "sizes_of_the_largest_moments_within_atomic_spheres_μB": {"Ti": 1.45}}, "ground_state": {"method": "r²SCAN+U+rVV10", "program": "dft", "energy_above_hull_meV_per_atom": 10, "band_gap_eV": 0.6, "magnetic_order": "ferromagnetic", "kind_of_order_is_decided_in_this_method": false}, "notes_on_the_results": {"notes": ["Both edges belong to the majority spin.", "The remaining notes are on the crystal's structure and ground state.", "The crystal's relaxation began in space group P3m1 with 11 atoms in the primitive cell, and didn't keep that symmetry.", "The magnetic order is undecided, since the lowest states are too close to rank with confidence."]}, "run_times": {"this_property": ["HSE06 single point with band energies, 2 runs (11 atoms, 36 k-points, bands at 3 k-points, spin-polarised): 36 to 71 s each on 16 vCPUs.", "PBEsol+U single point, 2 runs (11 atoms, 9 k-points, spin-polarised): 9 to 14 s each on 4 vCPUs (Intel Xeon).", "PBEsol+U search for the lowest filling of the orbitals (11 atoms, 9 k-points, spin-polarised, light settings): 60 s on 4 vCPUs (AMD EPYC).", "Together these used 34 vCPU-minutes."]}}